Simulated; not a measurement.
{"formula": "CdIn4As4Se", "space_group": "R3m", "property": "point defect", "of": {"defect": "Y on Cd's site"}, "method": {"name": "HSE06 supercell at one k-point, with the atoms held where r²SCAN+rVV10 left them after a search in PBEsol, and corrected for its size", "program": "VASP 6.6.1, with our DFT code for the band gap and the permittivities, and pydefect 0.10.1 for the correction"}, "notes": ["Charges from +1 to −1 were calculated, in a supercell of 70 atoms whose images lie 11.4 Å apart. There, at one mean-value k-point, away from Γ, VASP relaxed eleven defect structures with PBEsol, and then, with r²SCAN+rVV10, the best at each charge that the defect held. A relaxation stops, often at its first step in the second functional, once it is predicted to gain under 4 meV more in the first or 8 meV in the second, and that gain is counted. One that runs out of steps may have up to 50 meV left. The size correction (after Kumagai and Oba) uses a static permittivity of 12.9 to 13.0 by axis, from our DFT code's perturbation theory with r²SCAN. That functional gives this crystal a direct gap of only 0.16 eV, so the permittivity is a rough one, from a coarse k-mesh that avoids the points of high symmetry.", "A shallow level's depth isn't the hybrid's own, since the model takes its mass and permittivity from the study in r²SCAN."], "caution": "Some of these results are doubtful; see the notes after them.", "structure": {"cell": {"a": 4.299, "c": 52.852}, "sites": [["Cd", "3a", 0, 0, 0], ["In", "3a", 0, 0, 0.1983], ["In", "3a", 0, 0, 0.3986], ["In", "3a", 0, 0, 0.5978], ["In", "3a", 0, 0, 0.7984], ["As", "3a", 0, 0, 0.049], ["As", "3a", 0, 0, 0.2484], ["As", "3a", 0, 0, 0.4488], ["As", "3a", 0, 0, 0.8486], ["Se", "3a", 0, 0, 0.6474]], "relaxed_in": "r²SCAN+rVV10", "starting_structure": "a calculated one, made by putting other elements into a structure from the Materials Project or the Crystallography Open Database and relaxing it with the learned potential PET-OMat"}, "values": {"host_band_gap_eV": 0.43, "stable_charges": [1, 0], "transition_levels": [{"charges": "+1/0", "above_valence_band_eV": 0.43, "below_conduction_band_eV": 0.0, "kind": "shallow donor"}]}, "ground_state": {"method": "r²SCAN+rVV10", "program": "our DFT code", "energy_above_hull_meV_per_atom": 8, "magnetic_order": "none"}, "notes_on_the_results": {"notes": ["VASP then ran HSE06 on two of the defect's structures and on the perfect cell, with the atoms held. Those are the states that were stable in r²SCAN or might become so, and the hybrid hasn't tested any other charge. The valence-band top is the perfect cell's highest level, moved by r²SCAN's step from its k-point to the true top, and the gap of 0.4 eV is HSE06's by our DFT code.", "As the Fermi level rises through the gap, the defect's charge goes from +1 to 0. (+1/0) is shallow: no deeper state of its electron was found, and a hydrogen-like model with a calculated band mass of 0.054 free-electron masses binds it by under 0.01 eV. No negative state was found to be stable in the gap.", "Counting from the valence-band top, the study from r²SCAN+rVV10's energies, in the same gap, has (+1/0) shallow, under 0.01 eV from the conduction-band bottom by a hydrogen-like model.", "At a charge of +1, it has 3 Se at 2.74 Å and 1 As at 2.75 Å, where Cd had 1 As at 2.59 Å and 3 Se at 2.68 Å.", "In HSE06 some of the charge is in a band at a charge of 0, so that state is left out.", "At a charge of −1 the extra electrons spread widely from each of the search's usual starting structures that settled in PBEsol, whose conduction band lies too low. So four distorted starting structures were relaxed again at a k-point where that band lies 0.36 eV higher. The lowest structure that kept those electrons localised was relaxed in r²SCAN+rVV10 at the usual k-point, and kept them there too.", "These further numbers aren't settled. A state at a charge of 0 isn't counted, since some of the charge is in a band. If it is counted, then by HSE06's own states, at +1 and 0, (+1/0) lies 1.23 eV inside the conduction band. The energy of so spread an electron depends on the cell. At its one k-point, the perfect crystal's lowest empty level lies 1.43 eV above the conduction-band bottom, and the electron gains up to 0.07 eV by exchange with itself.", "With so narrow a gap in r²SCAN the bands are far from parabolic, so the band mass is rough, and so is a shallow level's depth. Only the nearest neighbours are listed, so longer bonds may be left out.", "The remaining notes are on the crystal's structure and ground state.", "In r²SCAN+rVV10, a gap as narrow as this crystal's is often half the real one, or less."], "on_the_method": {"known_error": "Twenty donors' levels were 0.13 eV from measured ones on average, but the eight deeper than 0.1 eV were 0.3 off and the worst 1.2."}}, "run_times": {"this_property": ["Our DFT code, r²SCAN single point, 2 runs (10 atoms): 9 s (49 k-points) and 22 s (169 k-points) on 4 vCPUs (AMD EPYC).", "Our DFT code, r²SCAN single point with band energies, 3 runs (10 atoms, 100 k-points): from 14 s (bands at 8 k-points) to 24 s (bands at 55 k-points) on 4 vCPUs (AMD EPYC), summing to 55 s.", "Our DFT code, HSE06 single point (10 atoms, 64 k-points): 96 s on 16 vCPUs (Intel Xeon).", "Our DFT code, HSE06 single point with band energies (10 atoms, 64 k-points, bands at 3 k-points): 1.9 min on 16 vCPUs (Intel Xeon 6975P-C).", "Our DFT code, r²SCAN single point with band energies (10 atoms, 100 k-points, bands at 4 k-points): 31 s on 4 vCPUs (Intel Xeon Platinum 8124M).", "Our DFT code, r²SCAN DFPT permittivity and Born charges with their ground state (10 atoms, 25 k-points): 6.9 min on 4 vCPUs (AMD EPYC).", "Our DFT code, r²SCAN DFPT Γ-point phonons with their ground state (10 atoms, 25 k-points): 43 min on 4 vCPUs (Intel Xeon Platinum 8488C).", "pydefect, finite-size charge corrections, 12 runs: 2 to 3 s each on 4 vCPUs, summing to 27 s.", "Its runs, timed or not, include those on the perfect crystal, and the semilocal search for the defect's structures."]}}